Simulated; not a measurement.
{"material": "amorphous SiO₂/largely crystalline HfO₂ with an oxide layer of 75% Al and 25% Ba", "family": "dipole layers between amorphous silica and largely crystalline hafnia", "design": {"dopant": "Ba", "codopant": "Al", "share": 75}, "added_cations_1e14_per_cm2": {"Al": 5.44, "Ba": 1.81}, "method": "Learned potentials made this structure. NEP89 quenched the two films, and PET-MAD relaxed them, and then, with every mass set to 25 u, melted the middle of the stack at 5000 K, held it at 3200 K for 4.5 ps, cooled it to 1400 K in 9 ps and then to 100 K, and relaxed it. r²SCAN at 500 eV (PAW, Γ point, dipole correction) then relaxed it for up to 12 steps, towards 0.12 eV/Å. Atoms tagged 0 stayed where the potentials put them, and those tagged 2 moved as one body. The undoped stacks' and crystalline oxides' values were calculated beforehand in the DFT code, with the same PAW files. A threshold shift is the vacuum step of a blank, which is the same stack with a layer of HfO₂, less this stack's.", "check_against_measurements": "This method missed its check: for six elements, differences between mean shifts were 0.32 V off, where 0.25 was allowed and predicting no change gives 0.44. That supports a large change's direction, and not its size. The other quantities are unchecked. Measured with Al alone, in other stacks: +40 mV for each 10¹⁴/cm² (Suarez-Segovia et al., IEEE Electron Device Letters), and +0.12 V for 0.56 nm of its oxide (Zheng et al., IEEE Transactions on Electron Devices, 2022). No measured shift was compared for Ba.", "limits": "There is no silicon channel, gate metal or fixed charge, and the layer was put at the interface by hand. The potentials have no explicit long-range electrostatics. PET-MAD's energies favour large dipoles more than r²SCAN's do, so it probably exaggerates differences between layers. The slab's free faces can set its gap. The melt's height is fixed by an assumed volume for each oxide, which the added thickness mostly repeats.", "note": "This is one small glass. Its step scatters from glass to glass by 0.6 to 1.2 V, depending on the layer, so only the mean of many is a prediction. A state's shares are as the DFT code divides it among the atoms, and another division would give other shares.", "zero_of_the_shifts": "The blank only adds HfO₂ to HfO₂, which should shift nothing, yet its vacuum step lies 0.26 ± 0.05 V from that of the stack with no layer, for an unknown cause. So the zero of these shifts is unsure by about that much, and those from the blank were mostly more negative than the measured ones.", "threshold_shift_of_all_cells_V": {"mean": -0.43, "standard_error": 0.08, "cells": 127, "mean_from_the_stack_with_no_layer": -0.165}, "r2SCAN": {"vacuum_step_hafnia_less_silica_eV": -2.339, "slab_gap_eV": 2.626, "highest_filled_state_shares": {"O": 0.95, "Si": 0.04, "Hf": 0.0, "Ba": 0.0, "Al": 0.01}, "lowest_empty_state_shares": {"O": 0.42, "Si": 0.0, "Hf": 0.58, "Ba": 0.0, "Al": 0.0}, "threshold_shift_V": 0.517, "largest_force_left_eV_per_angstrom": 0.074, "dopants": {"Al": {"effective_coordination_number": 4.03, "oxygen_bond_angstrom": 1.797, "share_of_its_oxygens_on_Si": 0.38, "share_of_its_oxygens_on_Hf": 0.52}, "Ba": {"effective_coordination_number": 5.54, "oxygen_bond_angstrom": 2.757, "share_of_its_oxygens_on_Si": 0.54, "share_of_its_oxygens_on_Hf": 0.46}}, "Si_O_Si_bridges": 43, "oxygens_on_one_Si": 11, "O_O_bonds": 0}, "structure_from_the_learned_potentials": {"cell_angstrom": [10.5, 10.5, 29.0], "elements": "O O Si O O O O O O Si Si Si Si O O Si O Si O O O Si Si O O Si O O Si O O O O Si O Si Si O O Si O O O O O O O O Si O O O Si O O O O Si Si Si Si O Si Si O O O O O Si O O Hf O O Hf O Hf Hf O O O Hf Hf O O Hf O Hf O Hf O O O Hf O Hf O O O O O Hf O O O O O O O O O O O O O O O O Hf O O Hf Hf O O O Hf O O Hf Hf O O O Hf O O Hf Hf O Hf Hf Hf O O Ba O O O Al Al Ba O O Al O O Al O Al O Al", "tags": "1100100101001000111011101110101010011110011010010110010101100001001110102121212121212111222222121111122122221112111121111112112222112222122121221111111111111111111", "positions_angstrom": [[7.097, 1.16, 15.12], [4.225, 8.6, 9.923], [0.344, 5.976, 6.298], [9.718, 9.804, 5.486], [1.016, 2.436, 10.695], [4.152, 6.838, 7.984], [7.251, 0.693, 5.37], [7.534, 5.111, 11.687], [0.529, 8.757, 7.605], [6.672, 9.748, 11.503], [0.458, 9.596, 8.977], [3.5, 6.407, 6.557], [3.226, 5.036, 11.362], [6.832, 5.11, 6.848], [0.654, 3.058, 8.029], [5.507, 4.121, 6.716], [6.805, 10.196, 9.917], [9.355, 8.647, 11.287], [7.72, 5.735, 9.13], [6.113, 8.684, 7.99], [2.959, 2.088, 8.891], [4.182, 3.12, 9.374], [8.498, 5.715, 10.546], [4.323, 5.068, 6.101], [0.272, 8.597, 12.128], [1.643, 9.357, 11.648], [5.713, 6.118, 17.24], [5.189, 3.599, 8.224], [1.351, 2.028, 9.039], [5.562, 2.706, 5.844], [3.789, 6.545, 11.546], [8.28, 10.356, 7.574], [5.924, 0.254, 12.481], [6.818, 10.139, 8.257], [4.544, 0.043, 5.454], [1.86, 1.876, 12.135], [6.298, 4.631, 17.413], [5.815, 8.348, 11.803], [9.628, 9.301, 9.826], [5.759, 1.071, 6.007], [3.595, 9.379, 7.605], [1.706, 4.877, 11.848], [5.172, 2.559, 10.491], [9.48, 6.137, 7.227], [5.837, 3.635, 16.27], [8.721, 3.647, 7.578], [3.735, 7.748, 5.595], [1.669, 9.305, 10.032], [0.486, 8.895, 5.971], [1.271, 2.672, 13.4], [9.887, 4.962, 10.289], [1.92, 6.02, 6.775], [4.563, 8.34, 8.409], [6.643, 2.776, 12.37], [1.916, 9.595, 5.526], [3.37, 4.457, 9.863], [0.292, 7.362, 5.401], [4.265, 8.064, 11.424], [4.935, 2.674, 12.16], [8.717, 0.44, 6.102], [3.476, 9.358, 5.976], [0.119, 4.393, 5.819], [10.071, 3.192, 6.813], [7.819, 3.827, 12.643], [9.642, 1.796, 6.101], [0.574, 0.648, 8.601], [3.075, 8.885, 12.221], [1.325, 0.336, 12.278], [4.299, 4.247, 12.316], [8.234, 5.179, 7.715], [8.222, 9.535, 12.034], [5.866, 0.78, 7.604], [6.638, 5.821, 22.103], [7.691, 4.199, 14.232], [4.89, 6.934, 21.812], [9.476, 8.371, 17.103], [6.637, 4.448, 23.575], [4.082, 8.673, 19.602], [1.391, 3.157, 23.203], [6.17, 3.921, 18.912], [3.14, 4.448, 23.574], [7.818, 1.623, 17.434], [8.39, 8.408, 23.199], [5.103, 2.423, 19.628], [1.392, 9.663, 21.616], [9.956, 2.872, 15.519], [8.455, 4.936, 19.291], [9.534, 3.146, 19.419], [3.138, 5.821, 22.1], [3.139, 9.698, 23.575], [10.14, 0.574, 22.099], [10.139, 4.451, 23.576], [3.14, 2.007, 23.63], [6.64, 7.257, 23.628], [1.121, 10.168, 18.867], [1.391, 4.412, 21.619], [8.139, 8.126, 19.906], [10.391, 10.124, 17.28], [8.182, 7.068, 18.165], [1.514, 4.867, 18.664], [7.062, 6.038, 20.104], [8.388, 4.412, 21.62], [8.39, 3.157, 23.202], [2.559, 0.072, 16.696], [10.14, 2.009, 23.627], [3.139, 7.257, 23.625], [4.89, 1.686, 21.812], [10.14, 7.26, 23.627], [6.648, 1.154, 20.071], [2.291, 8.558, 18.526], [2.388, 3.055, 15.914], [8.388, 9.662, 21.615], [4.972, 1.392, 17.88], [10.208, 0.574, 20.063], [2.706, 7.896, 15.516], [3.182, 0.054, 19.914], [8.389, 6.937, 21.811], [3.173, 6.857, 20.037], [4.952, 10.266, 15.365], [7.993, 3.012, 15.756], [8.101, 9.817, 18.755], [7.971, 4.537, 17.3], [2.987, 1.878, 17.32], [6.639, 0.572, 22.102], [4.798, 8.842, 17.524], [3.231, 2.908, 19.339], [10.139, 9.7, 23.568], [1.391, 8.407, 23.199], [4.889, 9.659, 21.618], [1.391, 1.689, 21.812], [8.492, 1.236, 19.249], [1.149, 3.318, 19.638], [4.89, 4.41, 21.617], [6.64, 2.007, 23.628], [6.64, 9.698, 23.574], [4.89, 8.405, 23.201], [10.263, 8.409, 19.335], [8.389, 1.688, 21.811], [3.139, 0.572, 22.103], [6.444, 0.136, 16.811], [1.389, 6.937, 21.81], [1.262, 6.846, 19.132], [10.138, 5.823, 22.103], [4.89, 3.156, 23.201], [8.768, 7.208, 11.066], [6.136, 8.29, 19.442], [0.167, 0.243, 14.76], [4.724, 2.27, 13.805], [10.245, 8.172, 15.272], [10.033, 5.899, 20.021], [1.142, 7.027, 15.575], [3.618, 9.226, 16.183], [4.106, 4.898, 14.789], [9.364, 3.374, 12.399], [3.383, 1.863, 11.814], [0.21, 4.014, 11.459], [1.27, 1.735, 18.359], [1.275, 5.377, 14.953], [0.97, 3.645, 14.952], [0.5, 6.933, 17.273], [6.35, 7.722, 17.666], [7.316, 8.822, 16.535], [5.646, 0.847, 14.078]]}, "structure_after_r2SCAN": {"cell_angstrom": [10.5, 10.5, 29.0], "elements": "O O Si O O O O O O Si Si Si Si O O Si O Si O O O Si Si O O Si O O Si O O O O Si O Si Si O O Si O O O O O O O O Si O O O Si O O O O Si Si Si Si O Si Si O O O O O Si O O Hf O O Hf O Hf Hf O O O Hf Hf O O Hf O Hf O Hf O O O Hf O Hf O O O O O Hf O O O O O O O O O O O O O O O O Hf O O Hf Hf O O O Hf O O Hf Hf O O O Hf O O Hf Hf O Hf Hf Hf O O Ba O O O Al Al Ba O O Al O O Al O Al O Al", "tags": "1100100101001000111011101110101010011110011010010110010101100001001110102121212121212111222222121111122122221112111121111112112222112222122121221111111111111111111", "positions_angstrom": [[7.228, 0.867, 15.073], [4.238, 8.559, 9.936], [0.344, 5.976, 6.298], [9.718, 9.804, 5.486], [1.144, 2.384, 10.681], [4.152, 6.838, 7.984], [7.251, 0.693, 5.37], [7.704, 5.053, 11.805], [0.529, 8.757, 7.605], [6.68, 9.687, 11.478], [0.458, 9.596, 8.977], [3.5, 6.407, 6.557], [3.308, 4.914, 11.389], [6.832, 5.11, 6.848], [0.654, 3.058, 8.029], [5.507, 4.121, 6.716], [6.818, 10.166, 9.913], [9.35, 8.615, 11.269], [7.76, 5.619, 9.183], [6.113, 8.684, 7.99], [2.984, 2.022, 8.806], [4.202, 3.029, 9.342], [8.572, 5.656, 10.583], [4.323, 5.068, 6.101], [0.271, 8.509, 12.106], [1.65, 9.236, 11.596], [5.991, 5.752, 17.31], [5.189, 3.599, 8.224], [1.382, 2.012, 9.002], [5.562, 2.706, 5.844], [3.916, 6.415, 11.525], [8.28, 10.356, 7.574], [5.914, 0.211, 12.429], [6.818, 10.139, 8.257], [4.544, 0.043, 5.454], [1.958, 1.74, 12.096], [6.529, 4.245, 17.476], [5.832, 8.287, 11.811], [9.635, 9.33, 9.845], [5.759, 1.071, 6.007], [3.595, 9.379, 7.605], [1.797, 4.787, 11.91], [5.166, 2.394, 10.433], [9.48, 6.137, 7.227], [6.008, 3.253, 16.353], [8.721, 3.647, 7.578], [3.735, 7.748, 5.595], [1.679, 9.218, 9.987], [0.486, 8.895, 5.971], [1.4, 2.498, 13.389], [9.995, 4.963, 10.349], [1.92, 6.02, 6.775], [4.563, 8.34, 8.409], [6.742, 2.68, 12.213], [1.916, 9.595, 5.526], [3.376, 4.33, 9.89], [0.292, 7.362, 5.401], [4.294, 7.96, 11.411], [5.039, 2.498, 12.117], [8.717, 0.44, 6.102], [3.476, 9.358, 5.976], [0.119, 4.393, 5.819], [10.071, 3.192, 6.813], [7.937, 3.656, 12.613], [9.642, 1.796, 6.101], [0.574, 0.648, 8.601], [3.051, 8.715, 12.205], [1.36, 0.223, 12.205], [4.38, 4.074, 12.298], [8.234, 5.179, 7.715], [8.218, 9.48, 12.041], [5.866, 0.78, 7.604], [6.969, 5.375, 22.116], [7.807, 3.854, 14.24], [5.22, 6.489, 21.825], [9.749, 8.023, 17.099], [6.968, 4.002, 23.588], [4.417, 8.27, 19.609], [1.722, 2.712, 23.216], [6.459, 3.496, 18.962], [3.471, 4.003, 23.587], [8.093, 1.167, 17.389], [8.72, 7.962, 23.212], [5.406, 1.966, 19.644], [1.723, 9.217, 21.63], [10.147, 2.559, 15.509], [8.766, 4.49, 19.283], [9.836, 2.725, 19.414], [3.469, 5.375, 22.114], [3.469, 9.252, 23.588], [10.47, 0.129, 22.112], [10.47, 4.005, 23.589], [3.47, 1.562, 23.643], [6.97, 6.812, 23.641], [1.457, 9.794, 18.812], [1.721, 3.966, 21.633], [8.504, 7.657, 19.913], [10.635, 9.794, 17.305], [8.483, 6.68, 18.136], [1.777, 4.468, 18.702], [7.397, 5.604, 20.117], [8.718, 3.967, 21.634], [8.72, 2.711, 23.216], [2.806, -0.305, 16.833], [10.47, 1.564, 23.64], [3.469, 6.811, 23.639], [5.22, 1.24, 21.826], [10.47, 6.815, 23.64], [7.0, 0.746, 20.074], [2.636, 8.168, 18.531], [2.577, 2.654, 15.903], [8.718, 9.216, 21.628], [5.262, 0.985, 17.887], [10.563, 0.181, 20.068], [2.974, 7.57, 15.523], [3.543, -0.33, 19.95], [8.719, 6.491, 21.825], [3.49, 6.462, 20.055], [5.083, 10.006, 15.342], [8.182, 2.662, 15.734], [8.462, 9.35, 18.805], [8.201, 4.136, 17.307], [3.282, 1.549, 17.316], [6.97, 0.126, 22.116], [5.119, 8.507, 17.5], [3.545, 2.524, 19.321], [10.469, 9.255, 23.582], [1.721, 7.962, 23.212], [5.22, 9.213, 21.631], [1.721, 1.243, 21.826], [8.824, 0.766, 19.193], [1.45, 2.897, 19.655], [5.221, 3.964, 21.631], [6.971, 1.562, 23.642], [6.97, 9.253, 23.587], [5.22, 7.959, 23.215], [10.604, 8.017, 19.34], [8.72, 1.243, 21.825], [3.47, 0.126, 22.117], [6.651, -0.22, 16.74], [1.72, 6.492, 21.824], [1.571, 6.464, 19.131], [10.469, 5.377, 22.117], [5.221, 2.711, 23.214], [8.744, 7.195, 10.996], [6.455, 7.87, 19.446], [0.488, -0.044, 14.787], [4.922, 2.164, 13.814], [10.528, 7.857, 15.279], [10.298, 5.537, 20.026], [1.413, 6.708, 15.575], [3.862, 8.883, 16.228], [4.348, 4.598, 14.814], [9.472, 3.205, 12.334], [3.496, 1.643, 11.891], [0.31, 3.944, 11.467], [1.575, 1.37, 18.348], [1.529, 5.055, 15.002], [1.176, 3.344, 14.97], [0.805, 6.595, 17.277], [6.668, 7.358, 17.673], [7.598, 8.487, 16.537], [5.726, 0.671, 14.082]]}, "run_times": ["melt and quench of 2 cells with the learned potential PET-MAD, 64 runs (163 atoms): 2,420 to 5,878 s each on 4 vCPUs (AMD EPYC, Intel Xeon).", "r²SCAN relaxation, 127 runs (163 atoms): 106 to 1,000 s each on 16 vCPUs (AMD EPYC, Intel Xeon).", "HSE06 single point, 4 runs (163 atoms): 404 to 1,352 s each on 16 vCPUs (AMD EPYC, Intel Xeon)."]}